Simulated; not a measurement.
{"formula": "KMg(SO4)2", "space_group": "P-1", "property": "band gap", "method": {"name": "HSE06, without phonons or spin–orbit coupling", "program": "dft", "known_error": "We have no test on such magnets, and in our tests on 44 magnetic insulators of 3d metals HSE06 missed the measured gap by 0.7 eV on average."}, "notes": ["The least direct gap is taken within one spin.", "Coordinates of k are in the reciprocal axes of the conventional cell.", "The remaining notes are on the crystal's structure and ground state.", "r²SCAN can choose the wrong magnetic order, or give one to a crystal that really has none."], "caution": "The crystal's structure or ground state is in some doubt; see the notes after the results.", "values": {"band_gap_eV": 0.81, "gap_type": "indirect", "valence_top_at": "Γ", "conduction_bottom_at": "zone-boundary point k = (0.5, 0.5, 0.5)", "least_direct_gap_eV": 0.87, "least_direct_gap_at": "zone-boundary point k = (0.5, 0.5, 0.5)", "sizes_of_the_largest_moments_within_atomic_spheres_μB": {"O": 0.27}}, "structure": {"cell": {"a": 5.05, "b": 5.069, "c": 7.362, "alpha": 85.84, "beta": 86.08, "gamma": 60.52}, "sites": [["K", "1a", 0, 0, 0], ["Mg", "1b", 0, 0, 0.5], ["S", "2i", 0.3512, 0.3513, 0.2714], ["O", "2i", 0.1132, 0.2724, 0.3299], ["O", "2i", 0.2757, 0.6485, 0.3346], ["O", "2i", 0.3494, 0.3695, 0.0672], ["O", "2i", 0.3486, 0.8857, 0.6703]], "relaxed_in": "r²SCAN", "starting_structure": "a calculated one from the Alexandria database"}, "ground_state": {"method": "r²SCAN", "program": "dft", "energy_above_hull_meV_per_atom": 70, "band_gap_eV": 0.3, "magnetic_order": "ferromagnetic", "kind_of_order_is_decided_in_this_method": false}, "notes_on_the_results": {"notes": ["Both edges belong to the minority spin.", "The remaining notes are on the crystal's structure and ground state.", "The crystal's relaxation began in space group P-3 with 12 atoms in the primitive cell, and didn't keep that symmetry.", "The magnetic order is undecided, since the lowest states are too close to rank with confidence.", "The gap depends on the order: in r²SCAN and on the same k-points, another state, with opposed spins and no net moment, has a gap that is 0.13 eV wider."]}, "run_times": {"this_property": ["HSE06 single point with band energies, 2 runs (12 atoms, 48 k-points, bands at 7 k-points, spin-polarised): 24 to 36 s each on 16 vCPUs (Intel Xeon)."]}}